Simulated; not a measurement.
{"formula": "Cs3As", "space_group": "P6_3cm", "property": "relaxed structure and ground state", "method": {"name": "PBEsol", "program": "dft", "in_general": "The crystal is relaxed with density functional theory in a plane-wave PAW code, using PBEsol, a GGA functional, with spin. DFT starts from a learned potential's guess (PET-MAD or PET-OMat) where that lies near the starting structure, and from the starting structure too where the guess goes far. A few collinear magnetic orders are tried wherever a moment survives, and the relaxation keeps the starting symmetry unless such an order lowers it. All this is at 0 K, for perfectly ordered crystals, without zero-point energy, spin–orbit coupling, a Hubbard U or long-range dispersion forces."}, "structure": {"cell": {"a": 10.642, "c": 11.068}, "sites": [["Cs", "2a", 0, 0, 0], ["Cs", "4b", "1/3", "2/3", 0.1298], ["Cs", "6c", 0.2898, 0, 0.2446], ["Cs", "6c", 0.3706, 0, 0.9136], ["As", "6c", 0.3271, 0, 0.5787]], "relaxed_in": "PBEsol", "starting_structure": "a measured one from the Crystallography Open Database", "before_relaxation": {"space_group": "P6_3cm", "cell": {"a": 10.783, "c": 11.147}, "sites": [["Cs", "2a", 0, 0, 0], ["Cs", "4b", "1/3", "2/3", 0.1258], ["Cs", "6c", 0.2957, 0, 0.2427], ["Cs", "6c", 0.3669, 0, 0.9112], ["As", "6c", 0.3284, 0, 0.5773]]}}, "values": {"volume_Å3_per_atom": 45.23, "density_g_per_cm3": 4.35, "formation_energy_eV_per_atom": -0.3, "band_gap_eV": 0.0, "magnetic_order": "none"}, "measured": ["Measured at an unlisted temperature: a = 10.783 Å and c = 11.147 Å (Hirt and Deiseroth, Zeitschrift für Kristallographie - New Crystal Structures 218, 6, 2003; COD 8100296). The relaxed volume is 3.3% smaller. In the measured cell, the relaxed fractional coordinates put every atom within 0.07 Å of its measured place."], "notes_on_the_results": {"notes": ["Relaxed Cs₃As: space group P6_3cm, 24 atoms in the primitive cell, 45.23 Å³ per atom, 4.35 g/cm³", "Neighbours: Cs1 has 3 As at 3.59 Å [CsAs₃, with angles of 114°]. Cs2 has 3 As at 3.63 Å [CsAs₃, with angles of 118°]. Cs3 has 4 As (1 at 3.72, 2 at 3.78 and 1 at 4.47 Å) and 8 Cs at 3.76 to 4.18 Å [CsAs₄ tetrahedron, uneven bonds, angles 97 to 121°]. Cs4 has 4 As (1 at 3.70, 1 at 3.74 and 2 at 4.16 Å) and 7 Cs at 3.76 to 4.13 Å [CsAs₄ tetrahedron, uneven bonds, angles 93 to 127°]. As has 11 Cs at 3.59 to 4.47 Å.", "Formation energy: −0.300 eV per atom, from bcc Cs (space group Im-3m) and grey As (space group R-3m).", "Magnetism: no moments survive from a start with parallel spins.", "Band gap (PBEsol): none, or under 0.05 eV, as the valence and conduction bands touch or nearly do. They are at most 0.04 eV apart, and the search goes no further. The density of states at the Fermi level, averaged over about 0.1 eV, is 0.03 per eV per atom."]}, "run_times": {"this_calculation": ["PBEsol single point, 2 runs (24 atoms): 54 s (18 k-points, spin-polarised) and 1.7 min (4×4×4 k-mesh, light settings) on 4 vCPUs.", "PBEsol single point (24 atoms, 4×4×4 k-mesh, spin-polarised, light settings): 14 s on 16 vCPUs (AMD EPYC).", "PBEsol relaxation, 2 runs (24 atoms): 43 s (5×5×5 k-mesh, 2 steps) and 66 s (4×4×4 k-mesh, 6 steps) on 16 vCPUs.", "PBEsol single point with band energies, 2 runs (24 atoms, 4×4×4 k-mesh): 40 s (bands at 53 k-points) and 59 s (bands at 19 k-points) on 16 vCPUs.", "Together these used 69 vCPU-minutes."]}}